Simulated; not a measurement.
{"material": "amorphous SiO₂/largely crystalline HfO₂ with an oxide layer of 75% Ti and 25% V", "family": "dipole layers between amorphous silica and largely crystalline hafnia", "design": {"dopant": "V", "codopant": "Ti", "share": 75}, "added_cations_1e14_per_cm2": {"Ti": 5.44, "V": 1.81}, "method": "Learned potentials made this structure. NEP89 quenched the two films, and PET-MAD relaxed them, and then, with every mass set to 25 u, melted the middle of the stack at 5000 K, held it at 3200 K for 4.5 ps, cooled it to 1400 K in 9 ps and then to 100 K, and relaxed it. r²SCAN at 500 eV (PAW, Γ point, dipole correction) then relaxed it for up to 12 steps, towards 0.12 eV/Å. Atoms tagged 0 stayed where the potentials put them, and those tagged 2 moved as one body. The undoped stacks' and crystalline oxides' values were calculated beforehand in the DFT code, with the same PAW files. A threshold shift is the vacuum step of a blank, which is the same stack with a layer of HfO₂, less this stack's.", "check_against_measurements": "This method missed its check: for six elements, differences between mean shifts were 0.32 V off, where 0.25 was allowed and predicting no change gives 0.44. That supports a large change's direction, and not its size. The other quantities are unchecked. Measured with Ti alone, in other stacks: about +0.25 V for 1 nm of its oxide (Maeng et al., Applied Physics Letters 96, 082905, 2010). No measured shift was compared for V.", "limits": "There is no silicon channel, gate metal or fixed charge, and the layer was put at the interface by hand. The potentials have no explicit long-range electrostatics. PET-MAD's energies favour large dipoles more than r²SCAN's do, so it probably exaggerates differences between layers. The slab's free faces can set its gap. The melt's height is fixed by an assumed volume for each oxide, which the added thickness mostly repeats.", "note": "This is one small glass. Its step scatters from glass to glass by 0.6 to 1.2 V, depending on the layer, so only the mean of many is a prediction. A state's shares are as the DFT code divides it among the atoms, and another division would give other shares.", "zero_of_the_shifts": "The blank only adds HfO₂ to HfO₂, which should shift nothing, yet its vacuum step lies 0.26 ± 0.05 V from that of the stack with no layer, for an unknown cause. So the zero of these shifts is unsure by about that much, and those from the blank were mostly more negative than the measured ones. This layer's mean shift is negative from the blank and positive from the stack with no layer, so the calculation doesn't show which way it moves a threshold.", "threshold_shift_of_all_cells_V": {"mean": -0.18, "standard_error": 0.066, "cells": 126, "mean_from_the_stack_with_no_layer": 0.095}, "r2SCAN": {"vacuum_step_hafnia_less_silica_eV": -1.075, "slab_gap_eV": 1.604, "highest_filled_state_shares": {"O": 0.96, "Si": 0.0, "Hf": 0.04, "Ti": 0.0, "V": 0.0}, "lowest_empty_state_shares": {"O": 0.29, "Si": 0.0, "Hf": 0.02, "Ti": 0.12, "V": 0.57}, "threshold_shift_V": -0.276, "largest_force_left_eV_per_angstrom": 0.144, "dopants": {"Ti": {"effective_coordination_number": 4.2, "oxygen_bond_angstrom": 1.865, "share_of_its_oxygens_on_Si": 0.25, "share_of_its_oxygens_on_Hf": 0.6}, "V": {"effective_coordination_number": 3.66, "oxygen_bond_angstrom": 1.715, "share_of_its_oxygens_on_Si": 0.22, "share_of_its_oxygens_on_Hf": 0.44}}, "Si_O_Si_bridges": 43, "oxygens_on_one_Si": 10, "O_O_bonds": 0}, "structure_from_the_learned_potentials": {"cell_angstrom": [10.5, 10.5, 29.0], "elements": "O O O O Si O O Si O Si O Si O O O O O Si Si O O Si Si Si O Si O O O Si O O O Si Si O O O Si O Si O O Si O Si O O Si O O O O O Si O O O O O O Si O Si Si O O O Si O O Si O O Hf O O O O O Hf O Hf Hf O O O Hf Hf O Hf Hf O O Hf Hf O O O O O O O O O Hf O O Hf Hf O O O O O O O Hf O O O Hf Hf Hf O Hf Hf O O O Hf O O O Hf O O O Hf O Hf O Hf O O O Ti V O O O O V O O O Ti Ti O O O O O O Ti Ti O Ti O", "tags": "1110101011001110101010100111111101010000011100000000000110011100111100011122121222121121222221111111221212212122121121211121112222122112211121221111111111111111111111111", "positions_angstrom": [[3.29, 5.524, 11.542], [7.629, 8.075, 9.889], [0.396, 4.35, 9.989], [5.884, 2.443, 5.59], [0.55, 3.108, 11.019], [0.564, 1.267, 5.505], [7.289, 1.972, 12.139], [8.22, 1.629, 8.39], [8.997, 6.032, 9.308], [4.271, 5.104, 10.346], [4.979, 0.571, 7.356], [3.121, 4.092, 7.773], [7.342, 9.392, 12.232], [0.648, 9.5, 9.816], [1.422, 9.414, 12.281], [8.508, 2.124, 5.35], [9.624, 8.27, 11.504], [9.2, 8.319, 5.967], [1.488, 8.268, 9.128], [8.0, 7.351, 5.361], [5.629, 1.057, 9.862], [5.835, 0.018, 8.608], [8.002, 8.137, 11.489], [1.862, 1.843, 8.867], [3.276, 1.653, 5.721], [4.446, 7.748, 9.149], [8.424, 2.219, 9.844], [3.271, 4.954, 9.096], [9.964, 5.751, 11.858], [10.308, 5.831, 10.234], [7.728, 4.426, 11.415], [0.913, 6.896, 9.772], [7.012, 6.582, 7.638], [8.477, 5.418, 12.487], [3.934, 6.487, 6.26], [3.027, 8.334, 9.692], [9.583, 1.3, 7.587], [5.411, 6.386, 5.566], [4.66, 1.943, 6.54], [0.157, 7.94, 5.318], [6.974, 6.236, 6.037], [9.727, 0.261, 12.017], [3.2, 1.854, 9.798], [8.243, 2.908, 11.27], [1.915, 0.639, 7.776], [9.534, 1.0, 5.983], [1.792, 3.168, 7.905], [2.84, 7.321, 5.401], [8.152, 7.243, 8.598], [7.395, 0.229, 8.202], [2.162, 9.77, 5.515], [4.149, 7.168, 7.702], [7.429, 4.682, 5.719], [3.195, 5.057, 6.485], [1.643, 8.293, 5.898], [4.003, 9.729, 13.491], [5.08, 6.514, 10.042], [9.048, 9.944, 5.716], [7.467, 2.858, 7.632], [7.63, 6.804, 12.362], [4.974, 3.643, 10.612], [4.72, 0.703, 13.584], [4.41, 3.12, 7.629], [1.981, 0.748, 6.13], [4.574, 2.025, 10.638], [0.726, 1.842, 10.016], [5.426, 9.023, 8.993], [3.701, 4.184, 13.657], [7.337, 3.072, 6.024], [9.196, 7.953, 7.57], [1.437, 8.235, 7.495], [0.083, 9.573, 11.36], [4.12, 6.847, 15.949], [5.647, 6.985, 18.294], [2.156, 0.436, 23.254], [0.404, 6.834, 23.678], [8.889, 3.95, 17.176], [2.159, 9.682, 21.67], [7.429, 3.047, 19.931], [5.657, 9.69, 21.666], [9.155, 0.437, 23.252], [5.656, 7.162, 21.867], [5.805, 5.612, 19.818], [5.656, 0.439, 23.251], [4.069, 1.589, 14.811], [6.021, 0.351, 19.146], [5.656, 1.912, 21.861], [9.133, 7.356, 19.544], [7.407, 8.276, 22.15], [7.407, 4.394, 23.623], [5.656, 5.689, 23.255], [0.408, 3.022, 22.152], [3.907, 4.393, 23.627], [0.409, 3.134, 19.862], [2.799, 8.017, 16.777], [8.036, 0.523, 13.126], [1.767, 3.376, 12.059], [7.912, 5.718, 19.536], [1.191, 4.837, 14.402], [6.384, 3.916, 15.628], [0.406, 4.392, 23.623], [9.157, 7.158, 21.857], [9.038, 0.496, 17.734], [7.409, 6.836, 23.677], [2.116, 6.786, 13.214], [7.407, 3.026, 22.149], [2.156, 7.155, 21.864], [1.19, 9.479, 17.486], [3.905, 8.274, 22.154], [9.155, 4.069, 19.264], [7.407, 9.644, 23.625], [0.405, 9.641, 23.621], [7.25, 6.46, 16.023], [2.156, 1.905, 21.862], [3.945, 5.921, 20.275], [3.947, 9.285, 17.762], [3.904, 6.835, 23.682], [5.646, 2.247, 19.12], [9.157, 1.908, 21.862], [1.297, 6.389, 16.366], [3.926, 2.814, 20.049], [2.057, 5.804, 19.817], [3.906, 3.025, 22.152], [5.5, 5.651, 16.677], [7.356, 8.263, 19.987], [2.134, 9.318, 19.508], [2.156, 5.685, 23.256], [5.656, 4.44, 21.668], [3.906, 1.585, 23.678], [3.908, 9.643, 23.627], [2.182, 2.519, 18.822], [7.405, 1.586, 23.676], [9.154, 9.685, 21.667], [2.252, 7.372, 18.6], [5.523, 8.99, 19.117], [9.157, 4.435, 21.666], [0.406, 1.583, 23.681], [0.348, 8.41, 20.056], [2.016, 4.404, 16.305], [6.244, 0.53, 14.097], [9.156, 5.688, 23.249], [1.906, 0.689, 19.291], [0.407, 8.271, 22.149], [2.158, 4.434, 21.671], [9.734, 2.924, 11.931], [2.379, 4.621, 18.318], [8.292, 7.84, 15.859], [2.46, 4.782, 12.909], [1.41, 2.701, 16.947], [9.582, 7.294, 14.666], [8.418, 1.805, 15.021], [9.731, 9.814, 15.546], [10.05, 9.719, 17.144], [7.257, 9.388, 16.036], [1.806, 8.504, 14.974], [10.423, 5.762, 19.457], [4.86, 2.54, 16.119], [7.72, 0.653, 16.353], [9.231, 8.111, 17.562], [3.976, 4.204, 16.142], [4.064, 2.069, 17.662], [6.478, 1.758, 17.001], [5.643, 4.34, 18.316], [3.918, 8.643, 20.174], [8.169, 3.71, 15.497], [0.812, 6.72, 14.65], [8.564, 4.715, 13.969], [2.58, 8.614, 13.324], [4.471, 1.484, 12.169]]}, "structure_after_r2SCAN": {"cell_angstrom": [10.5, 10.5, 29.0], "elements": "O O O O Si O O Si O Si O Si O O O O O Si Si O O Si Si Si O Si O O O Si O O O Si Si O O O Si O Si O O Si O Si O O Si O O O O O Si O O O O O O Si O Si Si O O O Si O O Si O O Hf O O O O O Hf O Hf Hf O O O Hf Hf O Hf Hf O O Hf Hf O O O O O O O O O Hf O O Hf Hf O O O O O O O Hf O O O Hf Hf Hf O Hf Hf O O O Hf O O O Hf O O O Hf O Hf O Hf O O O Ti V O O O O V O O O Ti Ti O O O O O O Ti Ti O Ti O", "tags": "1110101011001110101010100111111101010000011100000000000110011100111100011122121222121121222221111111221212212122121121211121112222122112211121221111111111111111111111111", "positions_angstrom": [[3.24, 5.607, 11.505], [7.655, 8.147, 9.855], [0.324, 4.346, 9.979], [5.884, 2.443, 5.59], [0.511, 3.099, 10.994], [0.564, 1.267, 5.505], [7.316, 1.901, 12.201], [8.22, 1.629, 8.39], [8.944, 6.025, 9.324], [4.24, 5.117, 10.354], [4.979, 0.571, 7.356], [3.121, 4.092, 7.773], [7.331, 9.374, 12.286], [0.556, 9.472, 9.732], [1.471, 9.488, 12.099], [8.508, 2.124, 5.35], [9.609, 8.277, 11.542], [9.2, 8.319, 5.967], [1.455, 8.245, 9.117], [8.0, 7.351, 5.361], [5.635, 1.083, 9.842], [5.835, 0.018, 8.608], [7.979, 8.152, 11.464], [1.862, 1.843, 8.867], [3.276, 1.653, 5.721], [4.421, 7.749, 9.153], [8.417, 2.168, 9.86], [3.253, 4.949, 9.098], [9.856, 5.751, 11.861], [10.253, 5.824, 10.24], [7.669, 4.356, 11.344], [0.864, 6.884, 9.778], [7.012, 6.582, 7.638], [8.328, 5.398, 12.413], [3.934, 6.487, 6.26], [2.989, 8.312, 9.689], [9.583, 1.3, 7.587], [5.411, 6.386, 5.566], [4.66, 1.943, 6.54], [0.157, 7.94, 5.318], [6.974, 6.236, 6.037], [9.717, 0.264, 11.967], [3.187, 1.834, 9.805], [8.218, 2.841, 11.295], [1.915, 0.639, 7.776], [9.534, 1.0, 5.983], [1.792, 3.168, 7.905], [2.84, 7.321, 5.401], [8.152, 7.243, 8.598], [7.395, 0.229, 8.202], [2.162, 9.77, 5.515], [4.149, 7.168, 7.702], [7.429, 4.682, 5.719], [3.195, 5.057, 6.485], [1.643, 8.293, 5.898], [3.949, 9.67, 13.491], [5.069, 6.516, 10.036], [9.048, 9.944, 5.716], [7.467, 2.858, 7.632], [7.509, 6.788, 12.218], [4.917, 3.645, 10.651], [4.645, 0.648, 13.563], [4.41, 3.12, 7.629], [1.981, 0.748, 6.13], [4.566, 2.019, 10.631], [0.709, 1.833, 9.998], [5.394, 9.035, 9.011], [3.566, 4.279, 13.62], [7.337, 3.072, 6.024], [9.196, 7.953, 7.57], [1.437, 8.235, 7.495], [0.062, 9.576, 11.29], [3.654, 7.066, 15.674], [5.084, 7.08, 18.069], [1.601, 0.547, 23.024], [-0.152, 6.945, 23.449], [8.408, 4.111, 17.062], [1.604, 9.793, 21.44], [6.86, 3.196, 19.729], [5.102, 9.801, 21.437], [8.6, 0.548, 23.022], [5.101, 7.274, 21.638], [5.258, 5.691, 19.585], [5.101, 0.55, 23.021], [3.902, 1.574, 14.686], [5.466, 0.469, 18.924], [5.101, 2.024, 21.631], [8.587, 7.509, 19.278], [6.852, 8.387, 21.92], [6.852, 4.505, 23.394], [5.101, 5.8, 23.025], [-0.147, 3.133, 21.922], [3.352, 4.504, 23.397], [-0.146, 3.242, 19.673], [2.286, 8.159, 16.55], [8.136, 0.446, 13.176], [1.759, 3.392, 11.984], [7.352, 5.877, 19.334], [0.93, 4.908, 14.171], [5.875, 4.044, 15.469], [-0.149, 4.503, 23.394], [8.602, 7.269, 21.628], [8.542, 0.502, 17.414], [6.854, 6.947, 23.447], [1.91, 6.844, 13.071], [6.852, 3.137, 21.92], [1.601, 7.266, 21.634], [0.586, 9.63, 17.148], [3.35, 8.385, 21.924], [8.617, 4.222, 19.129], [6.852, 9.755, 23.395], [-0.15, 9.752, 23.391], [6.763, 6.509, 15.802], [1.601, 2.016, 21.633], [3.398, 6.052, 20.05], [3.362, 9.445, 17.558], [3.349, 6.946, 23.452], [5.1, 2.357, 18.937], [8.602, 2.019, 21.633], [0.817, 6.51, 16.102], [3.365, 2.909, 19.836], [1.507, 5.954, 19.614], [3.351, 3.136, 21.922], [4.961, 5.798, 16.45], [6.814, 8.405, 19.74], [1.576, 9.434, 19.273], [1.601, 5.796, 23.026], [5.101, 4.552, 21.439], [3.351, 1.696, 23.448], [3.353, 9.754, 23.398], [1.615, 2.612, 18.641], [6.85, 1.698, 23.446], [8.599, 9.796, 21.437], [1.689, 7.496, 18.344], [4.985, 9.107, 18.887], [8.602, 4.546, 21.436], [-0.149, 1.694, 23.452], [-0.192, 8.514, 19.826], [1.447, 4.491, 16.154], [6.176, 0.48, 14.166], [8.601, 5.799, 23.02], [1.26, 0.784, 19.04], [-0.148, 8.382, 21.92], [1.604, 4.545, 21.441], [9.718, 2.915, 11.936], [1.769, 4.718, 18.153], [7.746, 7.914, 15.604], [2.34, 4.854, 12.829], [0.884, 2.76, 16.747], [9.187, 7.372, 14.506], [8.045, 1.989, 15.003], [8.955, 9.974, 15.055], [9.473, 9.815, 16.71], [6.656, 9.346, 16.158], [1.367, 8.631, 14.713], [9.868, 5.904, 19.276], [4.377, 2.737, 15.975], [7.016, 0.698, 16.012], [8.766, 8.193, 17.257], [3.404, 4.376, 16.017], [3.544, 2.191, 17.469], [5.977, 1.885, 16.828], [5.094, 4.438, 18.078], [3.368, 8.772, 19.94], [7.695, 3.795, 15.409], [0.419, 6.802, 14.368], [8.299, 4.754, 13.908], [2.46, 8.616, 13.258], [4.496, 1.413, 12.139]]}, "run_times": ["melt and quench of 2 cells with the learned potential PET-MAD, 64 runs (169 atoms): 1,965 to 6,290 s each on 4 vCPUs (AMD EPYC, Intel Xeon).", "r²SCAN relaxation, 128 runs (169 atoms): 113 to 1,026 s each on 16 vCPUs (AMD EPYC, Intel Xeon).", "HSE06 single point, 4 runs (169 atoms): 698 to 1,092 s each on 16 vCPUs (AMD EPYC, Intel Xeon)."]}